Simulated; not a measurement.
{"formula": "Na2HgO2", "space_group": "I4/mmm", "property": "point defect", "of": {"defect": "La on Hg's site"}, "method": {"name": "r²SCAN supercell at one k-point, searched from several starting structures in PBEsol, relaxed in VASP, given its energies by single points in our DFT code, corrected for its size, and set against HSE06's band edges", "program": "VASP 6.6.1 for the supercells' structures, with our DFT code for their energies, our DFT code for the band edges and the permittivity, and pydefect 0.10.1 for the correction", "known_error": "Twenty donors' levels were 0.15 eV from measured ones on average, but the seven deeper than 0.1 eV were 0.4 off and the worst 1.4; formation energies were 0.5 eV off for Schottky and Frenkel pairs, nearly all in halides, and a like calculation of neutral oxygen vacancies was 0.8 eV off. All those tests but the oxygen vacancies' had VASP's energies for the supercells, and not our DFT code's. The cells weren't relaxed again in our DFT code, which would usually change the energies only slightly."}, "notes": ["Charges from +1 to −1 were calculated, in a supercell of 60 atoms whose images lie 9.8 Å apart. There, at one mean-value k-point, away from Γ, VASP relaxed ten defect structures with PBEsol, and then, with r²SCAN, the best at each charge that the defect held. A relaxation stops, often at its first step in the second functional, once it is predicted to gain under 4 meV more in the first or 8 meV in the second, and that gain is counted. One that runs out of steps may have up to 50 meV left. The size correction (after Kumagai and Oba) uses a static permittivity of 5.8 to 7.3 by axis.", "Where La has a partly filled d or f shell, its levels are less sure, since r²SCAN misplaces such a shell.", "O₂ is taken as no richer than at 1000 K and 1 bar, and all else is at 0 K.", "The remaining notes are on the crystal's structure and ground state.", "The gap in r²SCAN is typically 20 to 30% too narrow, by our tests."], "caution": "Some of these results are doubtful; see the notes after them.", "values": {"host_band_gap_eV": 2.96, "stable_charges": [1, 0], "further_charges_may_be_stable": true, "transition_levels": [{"charges": "+1/0", "above_valence_band_eV": null, "below_conduction_band_eV": null}], "formation_energy_with_fermi_level_at_valence_band_top_eV": {"+1": 1.25, "0": null, "-1": 6.19}, "formation_energy_with_fermi_level_in_mid_gap_eV": 2.73, "growth_for_these_energies": {"favours_the_defect": "most", "chemical_potentials_from_elements_at_0_K_eV": {"La": -6.57, "Hg": 0.0}, "in_equilibrium_with": ["elemental Hg", "solid Na₂O from the Materials Project", "solid NaLaO₂ from the Materials Project"]}, "unpaired_electrons": {"+1": 0, "0": 1}}, "structure": {"cell": {"a": 3.388, "c": 13.296}, "sites": [["Na", "4e", 0, 0, 0.3229], ["Hg", "2a", 0, 0, 0], ["O", "4e", 0, 0, 0.1487]], "relaxed_in": "r²SCAN", "starting_structure": "a measured one from the Crystallography Open Database"}, "ground_state": {"method": "r²SCAN", "program": "our DFT code", "energy_above_hull_meV_per_atom": 0, "magnetic_order": "none"}, "notes_on_the_results": {"notes": ["Aligned by the mean electrostatic potential, HSE06's valence-band top lies 0.75 eV below r²SCAN's, and its conduction-band bottom 0.11 eV above r²SCAN's, whose gap is 2.09 eV with the supercell's settings. These values leave out spin–orbit coupling, which narrows the ground state's gap by 0.09 eV. Unless it is said below, a deep level stays put while those edges move, so its depth changes by that edge's shift.", "The formation energies and levels are from single points in our DFT code with r²SCAN, at the same k-point, on the structures that VASP relaxed: the perfect cell's and the defect's at charges of +1, 0 and −1, and also as the trapped electron distorts it. The elements' energies are our DFT code's too, as the chemical potentials are. The structures, the spins, the orbitals that decide which states count and the relaxation that follows a capture are VASP's. So are r²SCAN's own gap and band edges above.", "It isn't known whether the defect can turn negative.", "At a charge of +1, it has 2 O at 2.06 Å, where Hg had 2 O at 1.98 Å, and lies 0.8 Å off the site. At a charge of 0 the defect has the localised electron. 29% of its orbital is on one Hg, with 50% in all on four O and 6% on another Hg nearby. The first Hg's 2 bonds to O, of 1.99 Å, lengthen by 0.20 Å. The angle between those two bonds closes from 163° to 115°.", "At a charge of −1 it or the atoms near it can rearrange, but the best such structure that was found misses being stable by 0.26 eV where it comes nearest: it has 4 O at 2.18 to 2.57 Å, where Hg had 2 O at 1.98 Å, and lies 1.2 Å off the site, and one Hg atom has moved 1.1 Å away from the defect's site.", "The following capture's numbers are only for information, and aren't settled, since the energy of one of its two charges isn't. At a charge of 0 the defect can capture a hole from the valence-band top, which frees 1.72 eV. The atoms then move, by 10.1 amu^½ Å in mass-weighted distance, and give 1.06 eV to phonons, so the emission peaks at 0.66 eV. Of that relaxation, 0.20 eV is the correction for the cell's size, mostly for the ions' polarisation beyond it. The motion and its forces are only those within the cell. By the forces that set off that motion, the phonons' mean energy is 30 meV, and so the Huang–Rhys factor is 36. That makes the band 0.42 eV wide at half its height in the cold, and 0.58 eV at 300 K. The two states' parabolas cross 0.10 eV up, which is the classical barrier to capture without light. Any error in HSE06's gap passes into these energies.", "At a charge of 0 the electron is loosely trapped. In our tests such ones came out up to 1.1 eV deeper than in HSE06, so that charge's energy and levels aren't settled.", "These numbers aren't settled, and are only for information. With the Fermi level at the valence-band top, the formation energy came out at 2.97 eV at a charge of 0. A localised carrier's energy is from an orbital of the distorted cell without it, and moves with its band edge from r²SCAN to HSE06. Counted from the valence-band top, the runs put the level (+1/0) at 1.72 eV.", "Only the nearest neighbours are listed, so longer bonds may be left out. HSE06 often makes so wide a gap too narrow, by a few tenths of an eV or, in the widest, by over 2 eV, so levels may lie further from one edge or both than is given, and one just inside the true gap may be missed. The edges' error also passes into the formation energies of charged states, and of those with a shallow or localised carrier.", "The remaining notes are on the crystal's structure and ground state.", "Learned potentials relaxed some other structures of this formula and put them higher, and DFT didn't calculate them, so one may still be lower."]}, "run_times": {"this_property": ["Our DFT code, r²SCAN single point (5 atoms, 147 k-points): 3 s on 4 vCPUs (AMD EPYC).", "Our DFT code, HSE06 single point with band energies, 2 runs (5 atoms, 147 k-points): 14 s (bands at 1 k-point) and 19 s (bands at 2 k-points) on 16 vCPUs (AMD EPYC).", "Our DFT code, r²SCAN single point with band energies (5 atoms, 243 k-points, bands at 4 k-points): 5 s on 4 vCPUs (AMD EPYC).", "Our DFT code, r²SCAN DFPT Γ-point phonons, permittivity and Born charges with their ground state (5 atoms, 243 k-points, further k-points of its own for the field's response): 24 s on 4 vCPUs (AMD EPYC).", "pydefect, finite-size charge corrections, 18 runs: 2 to 4 s each on 4 vCPUs (AMD EPYC), summing to 54 s.", "Our DFT code, r²SCAN single point, 5 runs (60 atoms, 1 k-point): from 36 s (charged cell) to 65 s (spin-polarised) on 4 vCPUs (Intel Xeon), summing to 4.0 min.", "Our DFT code, r²SCAN single point with band energies (5 atoms, 243 k-points, bands at 22 k-points): 13 s on 4 vCPUs (Intel Xeon).", "Its runs, timed or not, include those on the perfect crystal, and any on an element, but not those behind its hull of competing phases."]}}